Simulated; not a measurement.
{"formula": "InGaN2", "space_group": "Pmc2_1", "property": "infrared spectrum", "method": {"name": "r²SCAN, from the harmonic vibrations at Γ and the Born charges", "program": "dft", "known_error": "In our tests of r²SCAN on 200 measured infrared and Raman lines of 41 crystals, half of the frequencies were within 1.6% and nine in ten within 7%, soft ones worst, but no intensity was compared with a measurement."}, "notes": ["By symmetry, the optical modes are 4A2, seen in Raman spectra alone; and 7A1 + 3B1 + 7B2, seen in both Raman and infrared spectra.", "The lines are at their harmonic, transverse frequencies. Stability away from Γ wasn't calculated. Intensities are areas, averaged over directions and for a mole of the formula as it's written. A relative one has the largest as 100, and is null where symmetry forbids the line. Brackets give the direction of the field that is absorbed. Only the main shares of the kinetic energy are given. A line with no motion named may still stretch bonds."], "caution": "Some of these results are doubtful; see the notes after them.", "values": {"infrared_active_lines": 17, "strongest_line_cm-1": 487, "its_intensity_km_per_mol": 1235, "total_intensity_km_per_mol": 3844, "highest_polar_longitudinal_frequency_cm-1": 683, "lines": [{"frequency_cm-1": 92, "symmetry": "A2", "relative_intensity": null, "raman_active": true, "kinetic_energy": "In 92%"}, {"frequency_cm-1": 107, "symmetry": "A1 (∥ c)", "relative_intensity": 0, "raman_active": true, "kinetic_energy": "In 66%, Ga 25%"}, {"frequency_cm-1": 130, "symmetry": "A2", "relative_intensity": null, "raman_active": true, "kinetic_energy": "Ga 87%"}, {"frequency_cm-1": 141, "symmetry": "B2 (∥ b)", "relative_intensity": 0, "raman_active": true, "kinetic_energy": "In 73%, Ga 22%"}, {"frequency_cm-1": 155, "symmetry": "B1 (∥ a)", "relative_intensity": 0, "raman_active": true, "kinetic_energy": "Ga 54%, In 39%"}, {"frequency_cm-1": 193, "symmetry": "A1 (∥ c)", "relative_intensity": 1, "raman_active": true, "kinetic_energy": "Ga 57%, In 38%"}, {"frequency_cm-1": 247, "symmetry": "B2 (∥ b)", "relative_intensity": 0, "raman_active": true, "kinetic_energy": "Ga 54%, In 41%"}, {"frequency_cm-1": 271, "symmetry": "A1 (∥ c)", "relative_intensity": 0, "raman_active": true, "kinetic_energy": "Ga 65%, In 33%"}, {"frequency_cm-1": 292, "symmetry": "B2 (∥ b)", "relative_intensity": 0, "raman_active": true, "kinetic_energy": "Ga 73%, In 25%"}, {"frequency_cm-1": 479, "symmetry": "A1 (∥ c)", "relative_intensity": 92, "raman_active": true, "kinetic_energy": "N 87%"}, {"frequency_cm-1": 487, "symmetry": "B1 (∥ a)", "relative_intensity": 100, "raman_active": true, "kinetic_energy": "N 85%", "motion": "stretches Ga–N"}, {"frequency_cm-1": 495, "symmetry": "A2", "relative_intensity": null, "raman_active": true, "kinetic_energy": "N 88%", "motion": "stretches Ga–N"}, {"frequency_cm-1": 511, "symmetry": "B2 (∥ b)", "relative_intensity": 93, "raman_active": true, "kinetic_energy": "N 86%", "motion": "stretches Ga–N"}, {"frequency_cm-1": 519, "symmetry": "A1 (∥ c)", "relative_intensity": 5, "raman_active": true, "kinetic_energy": "N 90%", "motion": "stretches Ga–N"}, {"frequency_cm-1": 521, "symmetry": "A2", "relative_intensity": null, "raman_active": true, "kinetic_energy": "N 93%"}, {"frequency_cm-1": 525, "symmetry": "B2 (∥ b)", "relative_intensity": 0, "raman_active": true, "kinetic_energy": "N 94%"}, {"frequency_cm-1": 550, "symmetry": "B1 (∥ a)", "relative_intensity": 2, "raman_active": true, "kinetic_energy": "N 95%"}, {"frequency_cm-1": 600, "symmetry": "A1 (∥ c)", "relative_intensity": 8, "raman_active": true, "kinetic_energy": "N 97%", "motion": "stretches Ga–N"}, {"frequency_cm-1": 622, "symmetry": "B2 (∥ b)", "relative_intensity": 4, "raman_active": true, "kinetic_energy": "N 96%"}, {"frequency_cm-1": 646, "symmetry": "A1 (∥ c)", "relative_intensity": 4, "raman_active": true, "kinetic_energy": "N 97%", "motion": "stretches Ga–N"}, {"frequency_cm-1": 662, "symmetry": "B2 (∥ b)", "relative_intensity": 1, "raman_active": true, "kinetic_energy": "N 98%", "motion": "stretches Ga–N"}]}, "structure": {"cell": {"a": 3.344, "b": 5.855, "c": 5.452}, "sites": [["In", "2a", 0, 0.1736, 0], ["Ga", "2b", 0.5, 0.3394, 0.499], ["N", "2a", 0, 0.1838, 0.6014], ["N", "2b", 0.5, 0.3573, 0.1423]], "relaxed_in": "r²SCAN", "starting_structure": "an ordered model of a disordered alloy, made by putting other elements into a structure from the Materials Project or the Crystallography Open Database and relaxing it with the learned potential PET-OMat"}, "ground_state": {"method": "r²SCAN", "program": "dft", "energy_above_hull_meV_per_atom": 33, "magnetic_order": "none"}, "notes_on_the_results": {"notes": ["The second strongest line, at 511 cm⁻¹, is 93% as strong as the strongest, so a small error could make them change places.", "The Born charges, as means over directions and each element's atoms, are 2.88 for In, 2.75 for Ga and −2.81 for N.", "The remaining notes are on the crystal's structure and ground state.", "At its size, the gap in r²SCAN is typically 20 to 40% too narrow, by our tests, and can be under half the real one."]}, "run_times": {"this_property": ["r²SCAN DFPT Γ-point phonons, permittivity and Born charges with their ground state (8 atoms, 224 k-points, further k-points of its own for the field's response): 33 s on 16 vCPUs (AMD EPYC)."]}}